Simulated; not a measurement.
{"formula": "Ca2Cu3Al2", "space_group": "C2/m", "property": "Bader charges", "method": {"name": "r²SCAN, with Bader's analysis of the density", "program": "our DFT code", "known_error": "In our tests on over 100 crystals, our DFT code's and VASP's mean charges of an element differed by 0.01 e in the median, and by about 0.3 e at most, in perchlorates, where our DFT code's match a calculation with all the electrons."}, "notes": ["Sites are numbered by element in the order of the structure's list, and are given only where an element's atoms differ by 0.05 e or more.", "A Bader charge is not an oxidation state: in a salt it's usually smaller, and in an alloy it also counts how the atoms share the space.", "Our own script averages the atoms' charges, and gives any maximum of the density on a bond between two like atoms of a non-metal or metalloid to those atoms.", "Electrons between the atoms, as in an electride, count as an atom's unless the density has a maximum there."], "structure": {"cell": {"a": 11.066, "b": 4.107, "c": 6.89, "beta": 118.8}, "sites": [["Ca", "4i", 0.3582, 0, 0.249], ["Cu", "2a", 0, 0, 0], ["Cu", "4i", 0.161, 0, 0.4242], ["Al", "4i", 0.3753, 0, 0.7929]], "relaxed_in": "r²SCAN", "starting_structure": "a calculated one from the Alexandria database"}, "values": {"mean_charges_e": {"Ca": 1.33, "Cu": -1.32, "Al": 0.65}, "charges_of_unlike_sites_e": {"Cu1": -1.46, "Cu2": -1.26}, "mean_basin_volumes_Å3": {"Ca": 15.6, "Cu": 24.3, "Al": 16.6}}, "ground_state": {"method": "r²SCAN", "program": "our DFT code", "energy_above_hull_meV_per_atom": 74, "magnetic_order": "none"}, "run_times": {"this_property": ["Our DFT code, r²SCAN single point with Bader charges (7 atoms, 672 k-points): 19 s on 16 vCPUs (Intel Xeon)."]}}